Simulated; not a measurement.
{"formula": "La2Rh3SnGe4", "space_group": "P-4m2", "property": "Bader charges", "method": {"name": "r²SCAN, with Bader's analysis of the density", "program": "our DFT code", "known_error": "In our tests on over 100 crystals, our DFT code's and VASP's mean charges of an element differed by 0.01 e in the median, and by about 0.3 e at most, in perchlorates, where our DFT code's match a calculation with all the electrons."}, "notes": ["Sites are numbered by element in the order of the structure's list, and are given only where an element's atoms differ by 0.05 e or more.", "A Bader charge is not an oxidation state: in a salt it's usually smaller, and in an alloy it also counts how the atoms share the space.", "Our own script averages the atoms' charges, and gives any maximum of the density on a bond between two like atoms of a non-metal or metalloid to those atoms.", "Electrons between the atoms, as in an electride, count as an atom's unless the density has a maximum there.", "The values leave out spin–orbit coupling."], "values": {"mean_charges_e": {"La": 1.56, "Rh": -0.88, "Sn": 0.14, "Ge": -0.16}, "charges_of_unlike_sites_e": {"Rh1": -0.74, "Rh2": -0.95, "Ge1": 0.03, "Ge2": 0.02, "Ge3": -0.34}, "mean_basin_volumes_Å3": {"La": 21.5, "Rh": 20.6, "Sn": 21.6, "Ge": 17.8}}, "structure": {"cell": {"a": 4.338, "c": 10.489}, "sites": [["La", "2g", 0, 0.5, 0.2656], ["Rh", "1a", 0, 0, 0], ["Rh", "2g", 0, 0.5, 0.6151], ["Sn", "1b", 0.5, 0.5, 0], ["Ge", "1c", 0.5, 0.5, 0.5], ["Ge", "1d", 0, 0, 0.5], ["Ge", "2g", 0, 0.5, 0.8449]], "relaxed_in": "r²SCAN", "starting_structure": "a calculated one from the Alexandria database"}, "ground_state": {"method": "r²SCAN", "program": "our DFT code", "energy_above_hull_meV_per_atom": 81, "magnetic_order": "none"}, "run_times": {"this_property": ["Our DFT code, r²SCAN single point with Bader charges (10 atoms, 432 k-points): 44 s on 4 vCPUs (AMD EPYC)."]}}